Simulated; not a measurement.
{"formula": "YP5O14", "space_group": "C2/c", "property": "refractive index and optical absorption", "method": {"name": "r²SCAN by independent particles, moved to HSE06's gap, without excitons, local fields, phonons or spin–orbit coupling", "program": "dft", "known_error": "In our tests on 54 crystals with direct gaps over 1.2 eV, it missed the refractive index measured below the gap by 3% on average, while Abbe numbers were about a quarter too high, and absorption near the edge was often only half the measured."}, "notes": ["The onsets share the error of HSE06's gap. In our tests on 19 crystals other than halides to which it gave over 6 eV, HSE06 missed the measured gap, mostly an edge of absorption, by 0.65 eV on average, and was usually too narrow.", "The remaining notes are on the crystal's structure and ground state.", "The gap in r²SCAN is typically 20 to 30% too narrow, by our tests."], "structure": {"cell": {"a": 12.919, "b": 12.791, "c": 12.467, "beta": 91.43}, "sites": [["Y", "4e", 0, 0.0201, 0.25], ["Y", "4e", 0, 0.4684, 0.25], ["P", "8f", 0.0239, 0.3486, 0.5336], ["P", "8f", 0.146, 0.034, 0.9996], ["P", "8f", 0.1488, 0.1683, 0.6029], ["P", "8f", 0.1779, 0.2483, 0.2605], ["P", "8f", 0.1823, 0.3632, 0.8906], ["O", "8f", 0.0239, 0.3983, 0.4273], ["O", "8f", 0.0602, 0.4028, 0.6327], ["O", "8f", 0.0769, 0.0655, 0.087], ["O", "8f", 0.0855, 0.2393, 0.5223], ["O", "8f", 0.0899, 0.1287, 0.693], ["O", "8f", 0.0918, 0.3019, 0.9437], ["O", "8f", 0.113, 0.038, 0.8863], ["O", "8f", 0.1161, 0.1549, 0.2844], ["O", "8f", 0.1291, 0.3491, 0.2322], ["O", "8f", 0.1527, 0.4516, 0.8219], ["O", "8f", 0.1935, 0.0822, 0.5273], ["O", "8f", 0.2419, 0.2731, 0.8348], ["O", "8f", 0.2441, 0.2375, 0.636], ["O", "8f", 0.2496, 0.3966, 0.9916]], "relaxed_in": "r²SCAN", "starting_structure": "a calculated one from the Materials Project"}, "values": {"refractive_index_at_long_wavelengths": 1.59, "electronic_permittivity": 2.54, "refractive_index_at_589_nm": 1.61, "refractive_index_at_589_nm_by_polarisation": {"perpendicular to the bc plane": 1.59, "along b": 1.61, "along c": 1.62}, "birefringence_at_long_wavelengths": 0.027, "birefringence_at_589_nm": 0.029, "abbe_number": 80, "onset_of_direct_absorption_at_1_per_μm_eV": 8.39, "onset_above_band_gap_eV": 0.9, "onset_of_direct_absorption_at_10_per_μm_eV": 8.69, "direct_absorption_at_589_nm_per_μm": 0, "efficiency_of_an_ideal_solar_cell_0.5_μm_thick_by_direct_absorption_percent": 0.0}, "ground_state": {"method": "r²SCAN", "program": "dft", "energy_above_hull_meV_per_atom": 0, "magnetic_order": "none"}, "notes_on_the_results": {"notes": ["Every transition is moved up by 1.20 eV, which makes the least direct gap 7.56 eV, as in HSE06. The band gap in HSE06 is 7.50 eV, and without phonons nothing is absorbed between the two.", "The transition across r²SCAN's least direct gap, at Γ, is forbidden or nearly so: its Kane energy 2|p|²/m is under 0.01 eV. The first transition at that point whose mean Kane energy is 1 eV or more lies 1.18 eV higher.", "Direct absorption that is under 1 per μm, but can still matter in a thick piece, begins at the least direct gap of 7.56 eV.", "Some polarisation reaches 1 per μm at 8.34 eV, and at 8.46 eV all of them do, a spread of 0.12 eV. The first polarisation lies at 13° from c and the last perpendicular to the bc plane, 75° apart.", "Up to 15 eV, the mean ε₂, smoothed, has a peak of 3.1 at 11.8 eV."]}, "run_times": {"this_property": ["HSE06 single point with band energies (80 atoms, 9 k-points, bands at 5 k-points): 54 s on 32 vCPUs (AMD EPYC).", "r²SCAN single point with independent-particle optics, 2 runs (80 atoms, 18 k-points): 65 s (1 k-point for the optics, 176 empty bands) and 21 min (260 empty bands) on 16 vCPUs (AMD EPYC).", "Together these used 6.4 vCPU-hours."]}}